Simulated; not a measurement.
{"material": "amorphous SiO₂/largely crystalline HfO₂ with an oxide layer of 50% Hg and 50% Sn", "family": "dipole layers between amorphous silica and largely crystalline hafnia", "design": {"dopant": "Hg", "codopant": "Sn", "share": 50}, "added_cations_1e14_per_cm2": {"Hg": 3.63, "Sn": 3.63}, "method": "Learned potentials made this structure. NEP89 quenched the two films, and PET-MAD relaxed them, and then, with every mass set to 25 u, melted the middle of the stack at 5000 K, held it at 3200 K for 4.5 ps, cooled it to 1400 K in 9 ps and then to 100 K, and relaxed it. r²SCAN at 500 eV (PAW, Γ point, dipole correction) then relaxed it for up to 12 steps, towards 0.12 eV/Å. Atoms tagged 0 stayed where the potentials put them, and those tagged 2 moved as one body. The undoped stacks' and crystalline oxides' values were calculated beforehand in the DFT code, with the same PAW files. A threshold shift is the vacuum step of a blank, which is the same stack with a layer of HfO₂, less this stack's.", "check_against_measurements": "This method missed its check: for six elements, differences between mean shifts were 0.32 V off, where 0.25 was allowed and predicting no change gives 0.44. That supports a large change's direction, and not its size. The other quantities are unchecked. No measured shift was compared for Hg. No measured shift was compared for Sn.", "limits": "There is no silicon channel, gate metal or fixed charge, and the layer was put at the interface by hand. The potentials have no explicit long-range electrostatics. PET-MAD's energies favour large dipoles more than r²SCAN's do, so it probably exaggerates differences between layers. The slab's free faces can set its gap. The melt's height is fixed by an assumed volume for each oxide, which the added thickness mostly repeats.", "note": "This is one small glass. Its step scatters from glass to glass by 0.6 to 1.2 V, depending on the layer, so only the mean of many is a prediction. A state's shares are as the DFT code divides it among the atoms, and another division would give other shares.", "zero_of_the_shifts": "The blank only adds HfO₂ to HfO₂, which should shift nothing, yet its vacuum step lies 0.26 ± 0.05 V from that of the stack with no layer, for an unknown cause. So the zero of these shifts is unsure by about that much, and those from the blank were mostly more negative than the measured ones.", "threshold_shift_of_all_cells_V": {"mean": -0.387, "standard_error": 0.074, "cells": 104, "mean_from_the_stack_with_no_layer": -0.126}, "r2SCAN": {"vacuum_step_hafnia_less_silica_eV": -1.652, "slab_gap_eV": 1.781, "highest_filled_state_shares": {"Si": 0.03, "O": 0.96, "Hf": 0.0, "Sn": 0.01, "Hg": 0.0}, "lowest_empty_state_shares": {"Si": 0.01, "O": 0.56, "Hf": 0.03, "Sn": 0.09, "Hg": 0.3}, "threshold_shift_V": 0.492, "largest_force_left_eV_per_angstrom": 0.091, "dopants": {"Hg": {"effective_coordination_number": 2.78, "oxygen_bond_angstrom": 2.111, "share_of_its_oxygens_on_Si": 0.2, "share_of_its_oxygens_on_Hf": 0.6}, "Sn": {"effective_coordination_number": 4.48, "oxygen_bond_angstrom": 1.993, "share_of_its_oxygens_on_Si": 0.5, "share_of_its_oxygens_on_Hf": 0.39}}, "Si_O_Si_bridges": 40, "oxygens_on_one_Si": 16, "O_O_bonds": 0}, "structure_from_the_learned_potentials": {"cell_angstrom": [10.5, 10.5, 30.0], "elements": "Si Si O O Si O Si O Si Si O O O O O O Si O O Si O O Si O O O O O Si O O O O Si O O Si Si O O Si O Si Si O O Si Si O O O O O O Si O O O O O O O Si O O Si O Si Si O O Si O O O O O O Hf O Hf O O O Hf O O O O O O O Hf O O Hf O O O Hf O Hf Hf Hf Hf O Hf O Hf Hf O Hf O O O O O Hf O O Hf Hf O O Hf Hf O O O O O O O O O Hf Hf O O O Hf O Hf Hf O Sn O Hg Sn O O O O O O O Sn O O Hg Hg Sn Hg O", "tags": "01010000111000011101111001001111111001100001110001010110001110011110111022211112211121111122122211112122122121122121211221212111121112221121111211111111111111111111", "positions_angstrom": [[4.026, 0.804, 6.372], [6.111, 0.878, 16.303], [7.85, 9.579, 5.526], [7.448, 6.778, 10.383], [6.425, 9.243, 6.284], [7.815, 1.216, 8.74], [9.622, 6.257, 6.201], [5.628, 2.714, 9.019], [4.576, 7.876, 10.83], [9.553, 3.148, 10.647], [1.649, 5.846, 12.074], [0.784, 2.546, 5.681], [5.471, 4.987, 5.732], [0.204, 5.222, 5.501], [9.85, 6.064, 7.82], [4.973, 7.284, 9.375], [6.94, 2.111, 9.772], [1.444, 10.18, 9.89], [6.724, 6.075, 7.793], [6.289, 6.323, 9.303], [10.27, 4.382, 9.877], [3.596, 4.02, 10.52], [4.676, 4.417, 16.519], [9.876, 7.841, 5.854], [8.093, 5.905, 5.692], [5.388, 9.261, 10.846], [2.8, 4.302, 5.62], [1.184, 4.244, 7.694], [7.05, 6.873, 11.975], [6.551, 1.145, 11.027], [1.518, 6.28, 9.429], [10.062, 1.645, 10.286], [8.19, 4.062, 15.914], [4.674, 3.996, 9.33], [5.804, 4.961, 9.949], [3.598, 0.368, 7.905], [8.024, 10.09, 8.649], [1.553, 6.975, 10.887], [5.425, 7.09, 12.02], [4.524, 2.376, 6.216], [1.084, 0.961, 5.984], [5.212, 10.276, 5.9], [9.383, 9.387, 6.096], [9.344, 8.756, 11.219], [5.323, 5.547, 15.493], [2.183, 2.063, 9.388], [1.238, 4.073, 6.082], [2.177, 0.593, 8.694], [4.113, 4.438, 7.873], [5.088, 0.12, 13.047], [6.049, 7.687, 5.885], [2.951, 7.853, 11.048], [2.629, 0.649, 5.503], [8.423, 9.332, 10.031], [4.407, 1.296, 13.95], [6.734, 9.429, 7.886], [9.28, 9.691, 7.701], [1.032, 0.646, 7.572], [9.481, 3.594, 18.659], [9.85, 3.295, 12.244], [0.042, 7.659, 11.016], [10.432, 10.447, 5.403], [4.257, 4.004, 6.315], [5.764, 3.369, 17.042], [7.415, 5.635, 12.94], [0.572, 0.565, 10.986], [10.151, 10.006, 11.847], [0.467, 5.274, 8.714], [5.265, 0.244, 11.423], [8.202, 8.156, 12.35], [7.969, 3.241, 10.302], [6.55, 6.152, 6.199], [5.484, 9.871, 23.785], [7.95, 8.452, 22.443], [2.935, 9.994, 23.899], [8.169, 0.451, 13.641], [1.435, 6.647, 20.054], [0.213, 1.249, 21.872], [7.357, 5.642, 15.005], [10.458, 10.022, 23.942], [9.786, 1.448, 23.589], [3.894, 2.522, 13.055], [0.194, 8.292, 21.873], [6.574, 6.864, 20.324], [9.553, 4.785, 23.456], [1.24, 3.12, 20.235], [5.302, 0.712, 17.692], [9.434, 6.4, 14.776], [9.357, 6.502, 20.163], [0.246, 4.883, 21.809], [3.046, 6.652, 23.826], [7.974, 4.6, 22.272], [5.161, 1.375, 19.733], [0.55, 3.111, 23.735], [8.419, 6.477, 23.916], [6.706, 10.056, 22.216], [8.898, 8.735, 18.872], [5.56, 1.714, 15.041], [7.0, 4.879, 18.858], [2.621, 6.656, 18.204], [5.514, 1.396, 21.98], [5.006, 8.56, 19.662], [4.189, 8.334, 23.337], [1.879, 3.107, 22.21], [5.712, 7.934, 16.421], [2.702, 8.361, 21.923], [1.591, 10.058, 22.292], [1.077, 8.125, 17.931], [4.241, 1.148, 23.59], [7.804, 0.016, 18.549], [3.975, 6.774, 19.788], [9.611, 8.127, 23.494], [0.359, 6.537, 23.798], [5.406, 5.045, 21.799], [2.78, 4.899, 21.982], [3.207, 0.691, 14.915], [5.767, 1.838, 24.597], [5.182, 5.061, 19.756], [7.091, 1.913, 19.262], [8.637, 3.057, 24.298], [6.915, 6.426, 22.399], [0.143, 4.887, 19.65], [8.025, 0.967, 22.868], [4.479, 3.205, 19.855], [4.309, 5.035, 23.491], [7.894, 6.855, 18.766], [9.541, 0.791, 18.884], [4.018, 10.23, 19.835], [6.503, 8.578, 18.199], [3.465, 3.112, 23.66], [1.194, 9.967, 20.192], [9.646, 6.197, 17.685], [1.493, 4.969, 18.122], [5.538, 6.864, 23.773], [2.719, 1.243, 22.068], [1.673, 6.562, 22.228], [7.658, 3.257, 17.794], [5.312, 8.51, 21.692], [5.997, 4.39, 24.277], [1.782, 6.734, 15.914], [0.791, 1.31, 19.466], [6.329, 9.802, 15.76], [0.133, 8.246, 19.733], [6.826, 2.905, 23.358], [9.425, 9.054, 15.709], [2.916, 2.355, 11.258], [3.363, 3.716, 15.867], [2.007, 6.287, 13.983], [7.928, 9.192, 14.38], [3.973, 0.808, 10.731], [4.215, 5.282, 17.831], [0.698, 2.691, 15.132], [4.051, 8.012, 17.484], [1.799, 1.47, 17.794], [6.635, 10.131, 20.187], [7.647, 1.252, 16.791], [10.403, 7.455, 16.338], [7.266, 6.7, 16.784], [6.693, 7.666, 14.518], [0.011, 4.253, 16.537], [9.868, 4.985, 13.297], [2.361, 2.039, 16.041], [9.752, 1.493, 14.278], [1.438, 1.34, 12.113]]}, "structure_after_r2SCAN": {"cell_angstrom": [10.5, 10.5, 30.0], "elements": "Si Si O O Si O Si O Si Si O O O O O O Si O O Si O O Si O O O O O Si O O O O Si O O Si Si O O Si O Si Si O O Si Si O O O O O O Si O O O O O O O Si O O Si O Si Si O O Si O O O O O O Hf O Hf O O O Hf O O O O O O O Hf O O Hf O O O Hf O Hf Hf Hf Hf O Hf O Hf Hf O Hf O O O O O Hf O O Hf Hf O O Hf Hf O O O O O O O O O Hf Hf O O O Hf O Hf Hf O Sn O Hg Sn O O O O O O O Sn O O Hg Hg Sn Hg O", "tags": "01010000111000011101111001001111111001100001110001010110001110011110111022211112211121111122122211112122122121122121211221212111121112221121111211111111111111111111", "positions_angstrom": [[4.026, 0.804, 6.372], [6.148, 1.286, 16.218], [7.85, 9.579, 5.526], [7.453, 6.825, 10.372], [6.425, 9.243, 6.284], [7.815, 1.216, 8.74], [9.622, 6.257, 6.201], [5.628, 2.714, 9.019], [4.583, 7.952, 10.808], [9.532, 3.216, 10.677], [1.683, 5.935, 12.072], [0.784, 2.546, 5.681], [5.471, 4.987, 5.732], [0.204, 5.222, 5.501], [9.85, 6.064, 7.82], [5.009, 7.362, 9.364], [6.952, 2.132, 9.763], [1.427, 10.223, 9.912], [6.724, 6.075, 7.793], [6.294, 6.358, 9.296], [10.282, 4.416, 9.898], [3.58, 4.074, 10.473], [4.624, 4.807, 16.439], [9.876, 7.841, 5.854], [8.093, 5.905, 5.692], [5.378, 9.346, 10.904], [2.8, 4.302, 5.62], [1.184, 4.244, 7.694], [7.053, 6.998, 11.95], [6.546, 1.208, 11.04], [1.518, 6.301, 9.411], [10.04, 1.706, 10.351], [8.231, 4.44, 15.911], [4.692, 4.016, 9.317], [5.798, 5.001, 9.945], [3.598, 0.368, 7.905], [8.024, 10.09, 8.649], [1.57, 7.025, 10.85], [5.424, 7.165, 11.996], [4.524, 2.376, 6.216], [1.084, 0.961, 5.984], [5.212, 10.276, 5.9], [9.383, 9.387, 6.096], [9.373, 8.812, 11.207], [5.262, 5.873, 15.359], [2.167, 2.077, 9.365], [1.238, 4.073, 6.082], [2.177, 0.593, 8.694], [4.113, 4.438, 7.873], [5.082, 0.309, 13.086], [6.049, 7.687, 5.885], [2.957, 7.921, 10.99], [2.629, 0.649, 5.503], [8.435, 9.379, 10.036], [4.406, 1.54, 13.926], [6.734, 9.429, 7.886], [9.28, 9.691, 7.701], [1.032, 0.646, 7.572], [9.478, 4.006, 18.629], [9.795, 3.458, 12.268], [0.057, 7.708, 10.998], [10.432, 10.447, 5.403], [4.257, 4.004, 6.315], [5.754, 3.806, 16.972], [7.418, 5.812, 12.97], [0.566, 0.622, 11.008], [10.168, 10.048, 11.871], [0.467, 5.274, 8.714], [5.25, 0.34, 11.452], [8.204, 8.27, 12.318], [7.964, 3.283, 10.279], [6.55, 6.152, 6.199], [5.42, 10.395, 23.69], [7.885, 8.975, 22.347], [2.87, 10.518, 23.803], [8.173, 0.744, 13.52], [1.39, 7.152, 19.944], [0.141, 1.789, 21.766], [7.305, 5.958, 15.006], [10.393, 10.546, 23.846], [9.721, 1.972, 23.493], [3.831, 2.704, 13.003], [0.123, 8.799, 21.772], [6.512, 7.368, 20.228], [9.488, 5.309, 23.36], [1.219, 3.656, 20.144], [5.335, 1.126, 17.609], [9.438, 6.684, 14.697], [9.312, 7.005, 20.078], [0.182, 5.405, 21.714], [2.981, 7.176, 23.731], [7.909, 5.124, 22.176], [5.106, 1.853, 19.643], [0.485, 3.635, 23.64], [8.354, 7.001, 23.821], [6.641, 10.58, 22.12], [8.852, 9.197, 18.751], [5.57, 2.08, 14.947], [6.964, 5.332, 18.826], [2.58, 7.123, 18.085], [5.449, 1.919, 21.884], [4.958, 9.031, 19.579], [4.124, 8.858, 23.241], [1.814, 3.631, 22.114], [5.679, 8.378, 16.342], [2.637, 8.885, 21.827], [1.526, 10.581, 22.197], [1.018, 8.562, 17.802], [4.176, 1.672, 23.494], [7.735, 0.45, 18.468], [3.924, 7.247, 19.687], [9.546, 8.65, 23.398], [0.294, 7.061, 23.702], [5.353, 5.542, 21.707], [2.715, 5.423, 21.886], [3.246, 0.965, 14.961], [5.702, 2.362, 24.502], [5.125, 5.539, 19.666], [7.042, 2.365, 19.215], [8.572, 3.581, 24.202], [6.85, 6.95, 22.303], [0.095, 5.392, 19.556], [7.96, 1.491, 22.772], [4.423, 3.687, 19.76], [4.244, 5.559, 23.395], [7.85, 7.326, 18.683], [9.452, 1.246, 18.833], [3.969, 10.71, 19.748], [6.451, 9.014, 18.112], [3.4, 3.636, 23.564], [1.11, 10.488, 20.102], [9.58, 6.617, 17.612], [1.438, 5.442, 18.0], [5.473, 7.388, 23.678], [2.654, 1.767, 21.972], [1.608, 7.085, 22.133], [7.629, 3.703, 17.796], [5.256, 9.008, 21.61], [5.932, 4.914, 24.182], [1.791, 7.166, 15.819], [0.672, 1.846, 19.415], [6.396, 10.208, 15.696], [0.096, 8.755, 19.614], [6.762, 3.428, 23.262], [9.424, 9.375, 15.546], [2.878, 2.434, 11.219], [3.311, 4.059, 15.833], [2.015, 6.527, 13.944], [7.912, 9.495, 14.261], [3.948, 0.876, 10.761], [4.177, 5.731, 17.717], [0.683, 2.967, 15.09], [4.004, 8.471, 17.371], [1.733, 1.93, 17.761], [6.564, 10.596, 20.097], [7.657, 1.701, 16.727], [10.384, 7.795, 16.221], [7.168, 7.085, 16.73], [6.647, 8.007, 14.442], [0.034, 4.591, 16.482], [9.833, 5.194, 13.272], [2.354, 2.357, 15.989], [9.743, 1.764, 14.239], [1.43, 1.415, 12.124]]}, "run_times": ["melt and quench of 2 cells with the learned potential PET-MAD, 64 runs (164 atoms): 2,399 to 5,592 s each on 4 vCPUs (AMD EPYC, Intel Xeon).", "r²SCAN relaxation, 123 runs (164 atoms): 128 to 1,615 s each on 16 vCPUs (AMD EPYC, Intel Xeon).", "HSE06 single point, 4 runs (164 atoms): 412 to 1,012 s each on 16 vCPUs (AMD EPYC, Intel Xeon)."]}